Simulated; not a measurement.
{"formula": "Ir2Zn3Ga", "space_group": "C2/c", "property": "electric field gradients and quadrupole couplings", "method": {"name": "r²SCAN", "program": "dft", "known_error": "These runs use's own PAW data, which differ from the ground state's."}, "notes": ["The gradients are for atoms at rest. Vzz is the tensor's principal value of largest size. A coupling is the size of eQVzz/h, for the isotope's tabulated quadrupole moment Q (Stone, IAEA, INDC(NDS)-0833, 2021). A site's number counts its element's sites in the structure's order.", "Spin–orbit coupling is left out, which can move the gradients at and beside Ir. In our tests it moved some heavy elements' by next to nothing, and Bi's in Bi₂Se₃ by over half."], "caution": "Some of these results are doubtful; see the notes after them.", "structure": {"cell": {"a": 5.025, "b": 9.602, "c": 8.341, "beta": 103.42}, "sites": [["Ir", "8f", 0.1329, 0.1277, 0.0083], ["Zn", "4e", 0, 0.7198, 0.25], ["Zn", "8f", 0.1141, 0.3761, 0.463], ["Ga", "4e", 0, 0.0186, 0.25]], "relaxed_in": "r²SCAN", "starting_structure": "a calculated one from the Alexandria database"}, "values": {"sites": {"Ir": {"Vzz_1e21_V_per_m2": -35.4, "asymmetry": 0.07, "Vzz_axis": "towards a neighbouring Ir", "isotope": "191Ir", "quadrupole_coupling_size_MHz": 699, "highest_NQR_line_MHz": 350}, "Zn1": {"Vzz_1e21_V_per_m2": -12.1, "asymmetry": 0.61, "isotope": "67Zn", "quadrupole_coupling_size_MHz": 35.6, "highest_NQR_line_MHz": 10.0}, "Zn2": {"Vzz_1e21_V_per_m2": 11.6, "asymmetry": 0.91, "isotope": "67Zn", "quadrupole_coupling_size_MHz": 34.3, "highest_NQR_line_MHz": 9.2}, "Ga": {"Vzz_1e21_V_per_m2": 15.5, "asymmetry": 0.98, "isotope": "69Ga", "quadrupole_coupling_size_MHz": 64.0, "highest_NQR_line_MHz": 36.7}}}, "ground_state": {"method": "r²SCAN", "program": "dft", "energy_above_hull_meV_per_atom": 100, "magnetic_order": "none"}, "notes_on_the_results": {"notes": ["Among the atoms of Ir, Vzz lies along 2 different directions.", "By Löwdin's projections in the DFT code, Ir's d orbitals hold 8.40 electrons, and dxy + dx²−y² − (dxz + dyz)/2 − dz² is +0.14, with z along the axis of Vzz. These counts move charge from anions to cations, so they compare only between sites with like neighbours, and to about 0.03 electron. A positive imbalance makes Vzz more positive, but uneven p orbitals, which aren't counted, often outweigh it.", "The gradient at Ir is less sure than the known error says.", "At Zn1, Zn2 and Ga, a coarser mesh of k-points may change the gradient by up to a quarter, or by 0.04 × 10²¹ V/m² where it is small.", "Where the asymmetry is near 1, Vzz's sign and axis say little."]}, "run_times": {"this_property": ["r²SCAN single point with electric field gradients (12 atoms, 960 k-points): 3.8 min on 4 vCPUs (Intel Xeon).", "r²SCAN single point with electric field gradients on a coarser k-mesh as a check (12 atoms, 480 k-points): 40 s on 4 vCPUs (Intel Xeon).", "r²SCAN single point (12 atoms, 480 k-points): 17 s on 16 vCPUs (AMD EPYC).", "Together these used 23 vCPU-minutes."]}}